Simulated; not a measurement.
{"formula": "NaLaP2Se6", "space_group": "P-1", "property": "electric field gradients and quadrupole couplings", "method": {"name": "r²SCAN+rVV10", "program": "dft", "known_error": "In our tests on 74 crystals, 83 quadrupole couplings of various elements lay typically 10% from the measured ones, and within 25% four times in five, though small ones can be far off."}, "notes": ["The gradients are for atoms at rest. Vzz is the tensor's principal value of largest size. A coupling is the size of eQVzz/h, for the isotope's tabulated quadrupole moment Q (Stone, IAEA, INDC(NDS)-0833, 2021). A site's number counts its element's sites in the structure's order.", "The remaining notes are on the crystal's structure and ground state.", "The gap in r²SCAN+rVV10 is typically 20 to 30% too narrow, by our tests."], "caution": "Some of these results are doubtful; see the notes after them.", "structure": {"cell": {"a": 7.237, "b": 7.486, "c": 9.734, "alpha": 88.31, "beta": 86.79, "gamma": 88.26}, "sites": [["Na", "2i", 0.0236, 0.096, 0.2273], ["La", "2i", 0.4827, 0.6135, 0.2514], ["P", "2i", 0.1382, 0.5364, 0.5343], ["P", "2i", 0.4406, 0.8912, 0.9404], ["Se", "2i", 0.1155, 0.5289, 0.759], ["Se", "2i", 0.1937, 0.7987, 0.4432], ["Se", "2i", 0.1981, 0.797, 0.0628], ["Se", "2i", 0.3285, 0.3215, 0.4571], ["Se", "2i", 0.3369, 0.3158, 0.0561], ["Se", "2i", 0.3822, 0, 0.7372]], "relaxed_in": "r²SCAN+rVV10", "starting_structure": "a guess, made by putting other elements into another crystal's structure, and relaxing or resizing it with learned potentials"}, "values": {"sites": {"Na": {"Vzz_1e21_V_per_m2": 0.75, "asymmetry": 0.73, "Vzz_axis": "at 82° to its shortest bond (to Se)", "isotope": "23Na", "quadrupole_coupling_size_MHz": 1.88, "highest_NQR_line_MHz": 1.02}, "La": {"Vzz_1e21_V_per_m2": 3.1, "asymmetry": 0.86, "isotope": "139La", "quadrupole_coupling_size_MHz": 15.4, "highest_NQR_line_MHz": 3.04}, "P1": {"Vzz_1e21_V_per_m2": -0.53, "asymmetry": 0.78}, "P2": {"Vzz_1e21_V_per_m2": 0.64, "asymmetry": 0.49}, "Se1": {"Vzz_1e21_V_per_m2": 45.3, "asymmetry": 0.23}, "Se2": {"Vzz_1e21_V_per_m2": 45.6, "asymmetry": 0.16}, "Se3": {"Vzz_1e21_V_per_m2": 45.8, "asymmetry": 0.1}, "Se4": {"Vzz_1e21_V_per_m2": 44.4, "asymmetry": 0.09}, "Se5": {"Vzz_1e21_V_per_m2": 43.6, "asymmetry": 0.13}, "Se6": {"Vzz_1e21_V_per_m2": 46.6, "asymmetry": 0.14}}}, "ground_state": {"method": "r²SCAN+rVV10", "program": "dft", "energy_above_hull_meV_per_atom": 0, "magnetic_order": "none"}, "notes_on_the_results": {"notes": ["Where the asymmetry is near 1, Vzz's sign and axis say little."]}, "run_times": {"this_property": ["r²SCAN+rVV10 single point with electric field gradients (20 atoms, 72 k-points): 29 s on 16 vCPUs (Intel Xeon)."]}}